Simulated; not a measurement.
{"formula": "SrSi7P10", "space_group": "P1", "property": "point defect", "of": {"defect": "Sr vacancy"}, "method": {"name": "HSE06 supercell at one k-point, with the atoms held where r²SCAN left them after a search in PBEsol, and corrected for its size", "program": "VASP 6.6.1, with our DFT code for the band gap and the permittivities, and pydefect 0.10.1 for the correction", "known_error": "This sort of defect wasn't checked systematically, but donors' levels deeper than 0.1 eV were 0.3 eV from measured ones on average, and anion vacancies' 0.5 eV."}, "notes": ["Charges from +2 to −2 were calculated, in a supercell of 54 atoms whose images lie 9.5 Å apart. There, at one mean-value k-point, away from Γ, VASP relaxed 72 defect structures with PBEsol, and then, with r²SCAN, the best at each charge that the defect held. A relaxation stops, often at its first step in the second functional, once it is predicted to gain under 4 meV more in the first or 8 meV in the second, and that gain is counted. One that runs out of steps may have up to 50 meV left. The size correction (after Kumagai and Oba) uses a static permittivity of 14.8 to 19.0 by axis.", "VASP then ran HSE06 on six of the defect's structures and on the perfect cell, with the atoms held. Those are the states that were stable in r²SCAN or might become so, and the hybrid hasn't tested any other charge. The valence-band top is the perfect cell's highest level, moved by r²SCAN's step from its k-point to the true top, and the gap of 1.4 eV is HSE06's by our DFT code.", "At a charge of 0 or above, the vacancy's holes can bond the anions around it in many ways. So further starting structures brought those anions together, or moved one towards the empty site. The most promising new structures, if any, were also relaxed in r²SCAN, and count where it finds them clearly lower. A still lower one isn't ruled out."], "caution": "Some of these results are doubtful; see the notes after them.", "values": {"host_band_gap_eV": 1.36, "stable_charges": [2, -1, -2], "transition_levels": [{"charges": "+2/-1", "above_valence_band_eV": 0.62, "below_conduction_band_eV": 0.74}, {"charges": "-1/-2", "above_valence_band_eV": 0.69, "below_conduction_band_eV": 0.67}]}, "structure": {"cell": {"a": 6.185, "b": 8.095, "c": 8.193, "alpha": 106.77, "beta": 99.14, "gamma": 105.19}, "sites": [["Sr", "1a", -0.0001, 0.0031, 0.0009], ["Si", "1a", 0.0431, 0.8233, 0.4481], ["Si", "1a", 0.2342, 0.5837, 0.0865], ["Si", "1a", 0.4197, 0.2963, 0.7406], ["Si", "1a", 0.4875, 0.6384, 0.5226], ["Si", "1a", 0.5702, 0.0096, 0.363], ["Si", "1a", 0.6662, 0.3803, 0.1713], ["Si", "1a", 0.9501, 0.4617, 0.6196], ["P", "1a", 0.1027, 0.3513, 0.8182], ["P", "1a", 0.2136, 0.7252, 0.6468], ["P", "1a", 0.28, 0.092, 0.4569], ["P", "1a", 0.3508, 0.4269, 0.2509], ["P", "1a", 0.443, 0.8462, 0.081], ["P", "1a", 0.5452, 0.1608, 0.9139], ["P", "1a", 0.6722, 0.5546, 0.7285], ["P", "1a", 0.7579, 0.9046, 0.5586], ["P", "1a", 0.8392, 0.2518, 0.3473], ["P", "1a", 0.9161, 0.6389, 0.1644]], "relaxed_in": "r²SCAN", "starting_structure": "a calculated one from the Open Quantum Materials Database"}, "ground_state": {"method": "r²SCAN", "program": "our DFT code", "energy_above_hull_meV_per_atom": 0, "magnetic_order": "none"}, "notes_on_the_results": {"notes": ["A hybrid can put a charge's structures and spins in another order than r²SCAN does, and tends to favour bonds between anions. So any other one that r²SCAN had relaxed was to be repeated too, if by r²SCAN's differences of energy it would come within 0.2 eV of being stable in HSE06, or within 0.8 eV where it has more such bonds than r²SCAN's choice. That added one run, at a charge of 0, but that changes none of the stable states.", "As the Fermi level rises through the gap, the defect's charge goes from +2 to −1, then −2. (+2/−1) lies 0.62 eV above the valence-band top and 0.74 eV below the conduction-band bottom. It takes more than one electron at once (negative U), and there the charge +1 lies 0.44 eV higher and 0 lies 0.23 eV higher. (−1/−2) lies 0.69 eV above the valence-band top and 0.67 eV below the conduction-band bottom.", "Counting from the valence-band top, the study from r²SCAN's energies, in the same gap, has (+2/−1) at 0.58 eV; (−1/−2) at 0.75 eV. Not all of that study's levels are settled.", "At a charge of −2, its 12 nearest P (at first 3.36 to 3.77 Å away) move by under 0.05 Å on average. At a charge of −1, with one unpaired electron and 51% of the atoms' spin on one P, its 12 nearest P (at first 3.36 to 3.77 Å away) move by up to 0.2 Å outwards. At a charge of +2, one P atom nearby moves 5.4 Å, into the empty site, and then has 3 P at 2.27 to 2.32 Å.", "At a charge of +2 it has in effect become P on Sr's site beside a vacancy of P. No barrier to that change was calculated, so a plain vacancy may persist, with other levels. Only the nearest neighbours are listed, so longer bonds may be left out.", "The remaining notes are on the crystal's structure and ground state.", "At its size, the gap in r²SCAN is typically 20 to 40% too narrow, by our tests, and can be under half the real one."]}, "run_times": {"this_property": ["Our DFT code, r²SCAN single point (18 atoms, 36 k-points): 31 s on 4 vCPUs (AMD EPYC).", "Our DFT code, HSE06 single point with band energies (18 atoms, 45 k-points, bands at 5 k-points): 3.4 min on 32 vCPUs (AMD EPYC).", "Our DFT code, r²SCAN single point with band energies (18 atoms, 60 k-points, bands at 4 k-points): 13 s on 16 vCPUs (AMD EPYC).", "Our DFT code, r²SCAN DFPT Γ-point phonons, permittivity and Born charges with their ground state (18 atoms, 80 k-points, further k-points of its own for the field's response): 3.3 min on 16 vCPUs (AMD EPYC).", "pydefect, finite-size charge corrections, 46 runs: 2 to 4 s each on 4 vCPUs (AMD EPYC), summing to 1.9 min.", "Its runs, timed or not, include those on the perfect crystal, and the semilocal search for the defect's structures."]}}